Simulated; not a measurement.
{"formula": "CoRhSb2", "space_group": "P-3m1", "property": "Bader charges", "method": {"name": "r²SCAN, with Bader's analysis of the density", "program": "our DFT code", "known_error": "In our tests on over 100 crystals, our DFT code's and VASP's mean charges of an element differed by 0.01 e in the median, and by about 0.3 e at most, in perchlorates, where our DFT code's match a calculation with all the electrons."}, "notes": ["A Bader charge is not an oxidation state: in a salt it's usually smaller, and in an alloy it also counts how the atoms share the space.", "Our own script averages the atoms' charges, and gives any maximum of the density on a bond between two like atoms of a non-metal or metalloid to those atoms.", "Electrons between the atoms, as in an electride, count as an atom's unless the density has a maximum there.", "The values leave out spin–orbit coupling.", "The remaining notes are on the crystal's structure and ground state.", "r²SCAN puts the magnetic metals Cr, Fe and Co too low in energy beside many of their compounds, so one that has been made can seem unstable, most of all where that element is among its competing phases."], "caution": "The crystal's structure or ground state is in some doubt; see the notes after the results.", "structure": {"cell": {"a": 3.915, "c": 5.392}, "sites": [["Co", "1a", 0, 0, 0], ["Rh", "1b", 0, 0, 0.5], ["Sb", "2d", "1/3", "2/3", 0.2333]], "relaxed_in": "r²SCAN", "starting_structure": "a calculated one from the Open Quantum Materials Database"}, "values": {"mean_charges_e": {"Co": -0.12, "Rh": -0.54, "Sb": 0.33}, "mean_basin_volumes_Å3": {"Co": 12.5, "Rh": 18.0, "Sb": 20.6}}, "ground_state": {"method": "r²SCAN", "program": "our DFT code", "energy_above_hull_meV_per_atom": 113, "magnetic_order": "antiferromagnetic"}, "notes_on_the_results": {"notes": ["The remaining notes are on the crystal's structure and ground state.", "Only some starts reach its moments, and DFT often gives such a metal moments that the real one lacks, so this one's may not be real."]}, "run_times": {"this_property": ["Our DFT code, r²SCAN single point with Bader charges (8 atoms, 1,950 k-points, spin-polarised): 2.3 min on 16 vCPUs (AMD EPYC)."]}}